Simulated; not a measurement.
{"formula": "Y3BiO6", "space_group": "R-3", "property": "Seebeck coefficient against doping and temperature", "of": {"carriers": "holes"}, "method": {"name": "Boltzmann equation at a constant relaxation time, on r²SCAN's bands with spin–orbit coupling", "program": "The DFT code and BoltzTraP2 26.3.1", "known_error": "In our only tests with gaps over 1 eV in r²SCAN, on three oxides and TiCoSb, whose gaps reach 2.2 eV, it fell short of all 14 measured coefficients, typically by a third."}, "notes": ["BoltzTraP2 interpolated the bands from 119 k-points that symmetry leaves distinct, and misses further points near the edges by about 1 meV.", "Each mass is that of one parabolic band with as many holes and the same conductivity or Seebeck coefficient.", "The values without an axis are for grains of all orientations side by side.", "While one sign of carrier conducts, the coefficient depends on how the relaxation time changes with energy, and not on its length. The second set of values has scattering in proportion to the density of states, which in doped crystals missed measurements by more, nearly always falling short, and sometimes had the wrong sign.", "The highest power factor is sought among the dopings of 10¹⁷ to 10²¹ per cm³ that give the coefficient the carriers' own sign, and leave the Fermi level within 0.5 eV of the gap.", "Doping only moves the Fermi level in the static crystal's bands, which is crude at 10²¹ per cm³. Phonon drag and polarons are left out, and whether the crystal can be so doped or so heated isn't calculated.", "The remaining notes are on the crystal's structure and ground state.", "With spin–orbit coupling a gap in r²SCAN is usually too narrow, so it needn't be nearer the real one than the gap without."], "structure": {"cell": {"a": 9.685, "c": 11.482}, "sites": [["Y", "18f", 0.0384, 0.2647, 0.2102], ["Bi", "3a", 0, 0, 0], ["Bi", "3b", 0, 0, 0.5], ["O", "18f", 0.023, 0.2253, 0.4017], ["O", "18f", 0.028, 0.1892, 0.8623]], "relaxed_in": "r²SCAN", "starting_structure": "a calculated one from the Alexandria database"}, "values": {"net_doping_per_cm3": [1e+18, 1e+19, 1e+20, 1e+21], "seebeck_coefficient_microvolt_per_K": {"300 K": [695, 497, 298, 99], "600 K": [732, 534, 335, 128], "900 K": [746, 547, 348, 140]}, "seebeck_coefficient_with_scattering_by_density_of_states_microvolt_per_K": {"300 K": [680, 482, 285, 89], "600 K": [724, 525, 326, 121], "900 K": [741, 543, 344, 138]}, "seebeck_coefficient_by_axis_microvolt_per_K": {"a": {"300 K": [699, 501, 302, 103], "600 K": [737, 539, 340, 134], "900 K": [750, 552, 352, 145]}, "c": {"300 K": [692, 493, 295, 95], "600 K": [728, 529, 330, 123], "900 K": [741, 542, 343, 135]}}, "conductivity_over_relaxation_time_1e18_per_ohm_m_s": {"300 K": [0.011, 0.11, 1.1, 10], "600 K": [0.0092, 0.092, 0.91, 8.0], "900 K": [0.0072, 0.072, 0.71, 6.2]}, "conductivity_over_relaxation_time_by_axis_1e18_per_ohm_m_s": {"a": {"300 K": [0.0079, 0.079, 0.79, 7.4], "600 K": [0.0066, 0.066, 0.65, 5.9], "900 K": [0.0053, 0.053, 0.52, 4.6]}, "c": {"300 K": [0.018, 0.18, 1.8, 16], "600 K": [0.014, 0.14, 1.4, 12], "900 K": [0.011, 0.11, 1.1, 9.3]}}, "fermi_level_below_the_valence_band_top_eV": {"300 K": [-0.15, -0.09, -0.03, 0.05], "600 K": [-0.35, -0.23, -0.11, 0.03], "900 K": [-0.56, -0.38, -0.2, 0.0]}, "conductivity_mass_in_electron_masses": {"300 K": [2.5, 2.5, 2.5, 2.7], "600 K": [3.1, 3.1, 3.1, 3.5], "900 K": [3.9, 3.9, 4.0, 4.6]}, "seebeck_mass_in_electron_masses": {"300 K": [4.8, 4.8, 4.7, 3.6], "600 K": [3.2, 3.2, 3.1, 2.5], "900 K": [2.3, 2.3, 2.3, 1.8]}, "highest_power_factor_over_relaxation_time_1e10_W_per_m_K2_s": {"300 K": 14, "600 K": 16, "900 K": 14}, "doping_at_that_power_factor_per_cm3": {"300 K": 4e+20, "600 K": 5e+20, "900 K": 5e+20}, "seebeck_coefficient_at_that_power_factor_microvolt_per_K": {"300 K": 182, "600 K": 196, "900 K": 201}, "gap_of_these_bands_eV": 2.73}, "ground_state": {"method": "r²SCAN", "program": "dft", "energy_above_hull_meV_per_atom": 90, "magnetic_order": "none"}, "notes_on_the_results": {"notes": ["The bands have a gap of 2.73 eV, against a gap of 3.15 eV without spin–orbit coupling.", "Within 0.3 eV of their top, the valence bands have maxima at the zone-boundary point k = (0.5, 0.5, 0) (one valley). Here k is in the reciprocal axes of the conventional cell. Valleys with a barrier of under 15 meV between them count as one.", "The remaining notes are on the crystal's structure and ground state.", "Without spin–orbit coupling, a wide gap in r²SCAN of an oxide of Bi is typically within about 10% of the measured edge of absorption."]}, "run_times": {"this_property": ["r²SCAN+SOC single point with band energies, 2 runs (20 atoms, 32 k-points): 13 s (bands at 26 k-points) and 63 s (bands at 129 k-points) on 16 vCPUs (AMD EPYC).", "BoltzTraP2, band interpolation and Boltzmann transport (20 atoms, 5 bands, 119 irreducible k-points): 4 s on 4 vCPUs (AMD EPYC).", "BoltzTraP2, band interpolation and search for valleys (20 atoms, 5 bands, 119 irreducible k-points): 2 s on 4 vCPUs (AMD EPYC).", "Together these used 21 vCPU-minutes."]}}